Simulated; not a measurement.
{"formula": "CuNbS3", "space_group": "Cmcm", "property": "electric field gradients and quadrupole couplings", "method": {"name": "r²SCAN", "program": "dft", "known_error": "In our tests on 74 crystals, 83 quadrupole couplings of various elements lay typically 10% from the measured ones, and within 25% four times in five, though small ones can be far off."}, "notes": ["The gradients are for atoms at rest. Vzz is the tensor's principal value of largest size. A coupling is the size of eQVzz/h, for the isotope's tabulated quadrupole moment Q (Stone, IAEA, INDC(NDS)-0833, 2021). A site's number counts its element's sites in the structure's order.", "The remaining notes are on the crystal's structure and ground state.", "r²SCAN puts Cu's and Ag's filled d levels too high, so such a compound's gap is typically 0.6 to 1.1 eV too narrow, and can close."], "caution": "Some of these results are doubtful; see the notes after them.", "structure": {"cell": {"a": 3.382, "b": 12.629, "c": 7.759}, "sites": [["Cu", "4a", 0, 0, 0], ["Nb", "4c", 0, 0.263, 0.25], ["S", "4c", 0, 0.914, 0.25], ["S", "8f", 0, 0.3389, 0.5674]], "relaxed_in": "r²SCAN", "starting_structure": "a calculated one from the Alexandria database"}, "values": {"sites": {"Cu": {"Vzz_1e21_V_per_m2": -5.58, "asymmetry": 0.43, "Vzz_axis": "towards a neighbouring S", "isotope": "63Cu", "quadrupole_coupling_size_MHz": 29.7, "highest_NQR_line_MHz": 15.3}, "Nb": {"Vzz_1e21_V_per_m2": 2.71, "asymmetry": 0.66, "isotope": "93Nb", "quadrupole_coupling_size_MHz": 20.9, "highest_NQR_line_MHz": 3.36}, "S1": {"Vzz_1e21_V_per_m2": 2.21, "asymmetry": 0.63, "isotope": "33S", "quadrupole_coupling_size_MHz": 3.72, "highest_NQR_line_MHz": 1.98}, "S2": {"Vzz_1e21_V_per_m2": 3.02, "asymmetry": 0.2, "isotope": "33S", "quadrupole_coupling_size_MHz": 5.07, "highest_NQR_line_MHz": 2.55}}}, "ground_state": {"method": "r²SCAN", "program": "dft", "energy_above_hull_meV_per_atom": 79, "magnetic_order": "none"}, "notes_on_the_results": {"notes": ["By Löwdin's projections, Cu's d orbitals hold 9.73 electrons, and dxy + dx²−y² − (dxz + dyz)/2 − dz² is +0.14, with z along the axis of Vzz. These counts move charge from anions to cations, so they compare only between sites with like neighbours, and to about 0.03 electron. A positive imbalance makes Vzz more positive, but uneven p orbitals, which aren't counted, often outweigh it.", "At Nb, S1 and S2, a coarser mesh of k-points may change the gradient by up to a quarter, or by 0.04 × 10²¹ V/m² where it is small.", "The remaining notes are on the crystal's structure and ground state.", "The crystal lies 79 meV per atom above another structure of this formula, one built by analogy with a form of CuTaS₃, in space group Pnma."]}, "run_times": {"this_property": ["r²SCAN single point with electric field gradients, 2 runs (10 atoms): 12 s (1,176 k-points) and 17 s (2,400 k-points) on 16 vCPUs (AMD EPYC).", "r²SCAN single point (10 atoms, 540 k-points): 43 s on 4 vCPUs (Intel Xeon).", "Together these used 11 vCPU-minutes."]}}